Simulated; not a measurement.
{"formula": "BaSr2BiO6", "space_group": "P2_1/c", "property": "relaxed structure and formation energy", "method": {"name": "r²SCAN", "program": "dft", "known_error": "On oxides and halides in our tests, it missed measured formation enthalpies by 0.07 eV per atom and volumes by 1% on average. Its competing phases and elements may have used any of our builds. Put on one zero, their energies agreed within 0.13 meV per atom in nine of ten, but about one magnetic run in fifty ended in another state."}, "notes": ["A learned potential took the relaxation's first steps, and DFT finished it. No distortion of lower symmetry was looked for, except any that an order of spins or orbitals brings, so the crystal may be unstable against one.", "The values with spin–orbit coupling rest on a further run, with no atom moved and the spins started along c. All the others leave it out. In our tests on four compounds of Pb, formation energies lay 0.12 eV per atom below measured enthalpies on average without the coupling, and 0.03 below with it.", "The hull is built from a list of measured and predicted phases of these elements, in the same method. Most of those were relaxed by a learned potential and then loosely by DFT, which in a few left the potential's cell as it was.", "Without spin–orbit coupling, which lowers free atoms of Tl, Pb, Bi and Po, the cohesive energy is too high.", "A label such as O1 counts that element's sites, in the structure's order.", "The formation energy is relative to bcc Ba, fcc Sr (ferromagnetic in r²SCAN, unlike the real metal; the moments lower that metal by about 8 meV per Sr atom), rhombohedral Bi and O₂ molecules.", "Our list of phases has no other structure of this formula, so none was compared.", "r²SCAN can give a metal moments that are too large, or that the real one lacks, and can choose the wrong order."], "caution": "Some of these results are doubtful; see the notes after them.", "structure": {"cell": {"a": 6.066, "b": 6.472, "c": 10.509, "beta": 124.1}, "sites": [["Ba", "2a", 0, 0, 0], ["Sr", "4e", 0.2163, 0.0477, 0.7302], ["Bi", "2d", 0.5, 0, 0.5], ["O", "4e", 0.174, 0.1662, 0.4613], ["O", "4e", 0.2402, 0.738, 0.4033], ["O", "4e", 0.4138, 0.0927, 0.2842]], "relaxed_in": "r²SCAN", "before_relaxation": {"source": "a calculated one from the Alexandria database", "space_group": "P2_1/c", "cell": {"a": 6.144, "b": 6.529, "c": 10.714, "beta": 123.88}, "sites": [["Ba", "2a", 0, 0, 0], ["Sr", "4e", 0.2182, 0.0429, 0.7268], ["Bi", "2d", 0.5, 0, 0.5], ["O", "4e", 0.1702, 0.1612, 0.4667], ["O", "4e", 0.2395, 0.7372, 0.4015], ["O", "4e", 0.4088, 0.0963, 0.284]]}}, "values": {"formation_energy_eV_per_atom": -2.141, "energy_above_hull_meV_per_atom": 123, "cohesive_energy_eV_per_atom": 4.64, "band_gap_eV": 0.0, "states_at_fermi_level_per_eV_per_atom": 0.28, "unenhanced_sommerfeld_coefficient_mJ_per_K2_per_mol_of_atoms": 0.66, "density_g_per_cm3": 6.0, "volume_Å3_per_atom": 17.08, "magnetic_order": "ferromagnetic", "kind_of_order_is_decided_in_this_method": false, "net_moment_μB_per_formula_unit": 1.0, "formation_energy_with_spin_orbit_eV_per_atom": -2.095, "band_gap_with_spin_orbit_eV": 0.0, "states_at_fermi_level_with_spin_orbit_per_eV_per_atom": 0.29, "dimensions_of_bonding": 3, "is_polar": false, "nearest_neighbours_Å": {"Bi–O": 2.08, "Sr–O": 2.5, "Ba–O": 2.54}, "neighbours": {"Ba": "6 O (2 at 2.54 and 4 at 2.68 Å) [BaO₆ octahedron, angles 77 to 103°]", "Sr": "7 O (6 at 2.50 to 2.80 and 1 at 3.18 Å) [1 more O at 3.60 Å]", "Bi": "6 O (2 at 2.08, 2 at 2.11 and 2 at 2.14 Å) [BiO₆ octahedron]", "O1": "1 Bi at 2.08 Å, 3 Sr (1 at 2.50, 1 at 2.80 and 1 at 3.18 Å) and 1 Ba at 2.54 Å", "O2": "1 Bi at 2.14 Å, 2 Sr at 2.54 and 2.68 Å and 1 Ba at 2.68 Å", "O3": "1 Bi at 2.11 Å, 2 Sr at 2.50 and 2.53 Å and 1 Ba at 2.68 Å"}, "shortest_distances_of_other_pairs_Å": {"Ba–Sr": 3.55, "Sr–Bi": 3.61}, "lowest_mixture_of_other_formulas": [{"formula": "Sr6Bi2O11", "space_group": "P1", "share_of_atoms": 0.475, "formation_energy_eV_per_atom": -2.376, "structure_is_by_analogy": true}, {"formula": "Ba3SrBi2O9", "space_group": "C2", "share_of_atoms": 0.25, "formation_energy_eV_per_atom": -2.187, "structure_is_from": "our own calculations"}, {"formula": "BaO2", "space_group": "I4/mmm", "share_of_atoms": 0.15, "formation_energy_eV_per_atom": -2.087, "structure_is_from": "the Materials Project"}, {"formula": "Sr4Bi2O9", "space_group": "P2_1/c", "share_of_atoms": 0.125, "formation_energy_eV_per_atom": -2.206, "structure_is_by_analogy": true}], "energy_above_that_mixture_meV_per_atom": 123}, "notes_on_the_results": {"notes": ["The states at the Fermi level are averaged over about 0.1 eV. Its bands overlap so little that this average may be what gives it most of them, so they and the Sommerfeld coefficient are only rough.", "Through its 6 O, Ba shares faces with 2 Sr, edges with 2 Sr, and corners with 4 Sr and 6 Bi. Through its 7 O, Sr shares a face with 1 Ba, edges with 1 Ba, 3 Sr and 3 Bi, and corners with 2 Ba, 4 Sr and 1 Bi. Through its 6 O, Bi shares edges with 6 Sr, and corners with 6 Ba and 2 Sr.", "The magnetic order is undecided, since the lowest states are too close to rank with confidence.", "It has no gap, as the valence and conduction bands overlap, by at least 0.13 eV. The crystal's carriers and moments are those of holes in its anions' p bands. A functional without exact exchange spreads such holes too far, and so can a hybrid on the same symmetric structure. A real crystal would probably trap them, on single anions or in bonds between two, and not be a magnetic metal.", "With spin–orbit coupling it has no gap, as the valence and conduction bands, of both spins together, overlap by at least 0.13 eV. Without it there is none, as they overlap by at least 0.13 eV. The two overlaps come from different k-points, so a change in them needn't all be the coupling's."]}, "run_times": {"relaxation_and_ground_state": ["The learned potential PET-MAD, first guess at the structure, which DFT may not use (20 atoms): 18 s on 4 vCPUs (Intel Xeon).", "r²SCAN single point (20 atoms, 36 k-points, spin-polarised): 51 s on 4 vCPUs (Intel Xeon).", "r²SCAN single point, 56 runs: from 7 s (20 atoms, 90 k-points, light settings) to 1.9 min (20 atoms, 90 k-points, spin-polarised, light settings) on 16 vCPUs, summing to 25 min.", "r²SCAN relaxation (20 atoms, 120 k-points, spin-polarised, 5 steps): 17 s on 16 vCPUs (AMD EPYC).", "r²SCAN single point with band energies, 4 runs (20 atoms, 280 k-points, spin-polarised): from 25 s (bands at 9 k-points) to 32 s (bands at 209 k-points) on 16 vCPUs (AMD EPYC), summing to 2.0 min.", "r²SCAN single point with density of states (20 atoms, 60 k-points, 480-point k-mesh for the density of states, spin-polarised): 21 s on 16 vCPUs (AMD EPYC).", "r²SCAN+SOC single point with density of states (20 atoms, 60 k-points, 480-point k-mesh for the density of states): 81 s on 16 vCPUs (AMD EPYC).", "r²SCAN+SOC single point with band energies (20 atoms, 60 k-points, bands at 17 k-points): 65 s on 16 vCPUs (Intel Xeon).", "Together these used 8.1 vCPU-hours."]}}